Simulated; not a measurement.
{"formula": "Ba2LuTaO6", "space_group": "Fm-3m", "property": "large polarons", "method": {"name": "r²SCAN, by Fröhlich's model and Feynman's solution of it, from the band masses, the Born charges and the vibrations at Γ", "program": "dft", "known_error": "In our tests on six simple semiconductors and halides, the electrons' coupling lay within 20% of the value that follows from measurements in five (listed by Devreese, arXiv:cond-mat/0004497) and was half of it in CuCl (whose measured phonon we took from memory), and holes, edges of d or f bands and compounds of Pb, Bi or Po weren't tested."}, "notes": ["Spin–orbit coupling is left out. Where an edge is made of the levels of Ta, other than s levels, it can change that carrier's mass severalfold, and the other values change with the mass.", "r²SCAN puts lutetium's filled 4f level too high, which may make the holes too heavy. In our tests on 66 wide-gap oxides of Lu, their conductivity mass in r²SCAN was typically 1.5 times that on HSE06's bands, and in 20 it was over twice that.", "Masses are in electron masses, at the polar phonons' energy from each band edge, and α is the Fröhlich coupling. The model leaves out short-range forces, which can trap a carrier whatever its α.", "Here k is in the reciprocal vectors of the cell that is given.", "The remaining notes are on the crystal's structure and ground state.", "In a wide-gap oxide of Ti, V, Nb, Ta, Mo or W, the gap in r²SCAN is typically 0 to 15% below the measured edge of absorption, by our tests.", "With spin–orbit coupling a gap in r²SCAN is usually too narrow, so it needn't be nearer the real one than the gap without."], "caution": "Some of these results are doubtful; see the notes after them.", "structure": {"cell": {"a": 8.385}, "sites": [["Ba", "8c", 0.25, 0.25, 0.25], ["Lu", "4a", 0, 0, 0], ["Ta", "4b", 0.5, 0.5, 0.5], ["O", "24e", 0.2621, 0, 0]], "relaxed_in": "r²SCAN", "starting_structure": "a calculated one from the Materials Project"}, "values": {"electron_frohlich_coupling": 2.69, "electron_polaron_binding_meV": 178, "electron_polaron_mass_m_e": 1.2, "hole_frohlich_coupling": 4.54, "hole_polaron_binding_meV": 310, "hole_polaron_mass_m_e": 7.2, "mean_longitudinal_polar_phonon_meV": 64}, "ground_state": {"method": "r²SCAN", "program": "dft", "energy_above_hull_meV_per_atom": 0, "magnetic_order": "none"}, "notes_on_the_results": {"notes": ["ε∞ is 4.34 and ε₀ is 37.9, and 1/ε∞ − 1/ε₀, as a mean over directions, is 0.204. The longitudinal polar modes that screen most lie between 48 and 86 meV.", "Electrons, at Γ: the conductivity mass is 0.66, and α uses ⟨√m⟩² = 0.78, over 3 bands. Summed over the polar modes, α is 2.69, and with a mean phonon of 64 meV the length √(ħ/2mω) is 8.7 Å. The polaron is bound by 178 meV, and its mass is 1.2. With the band's anisotropy, the coupling is taken to add to the polaron's mass as α = 2.96 would in a round band. The bands' mixing, which is left out, would make the polaron heavier. By direction and band, the masses run from about 0.42 to 5.4 or more, so one mass stands for them only roughly.", "Holes, at a point near k = (0.1, 0, 0): the conductivity mass is 2.2, and α uses ⟨√m⟩² = 2.2, over 2 bands. Summed over the polar modes, α is 4.54, and with a mean phonon of 64 meV the length √(ħ/2mω) is 5.2 Å. The polaron is bound by 310 meV, and its mass is 7.2. The bands' mixing, which is left out, would make the polaron heavier. So heavy a carrier, with so short a length, may really be a small polaron, which this model doesn't describe.", "The lowest vibration at Γ, at 6i cm⁻¹, is too near zero to tell whether the crystal would distort."]}, "run_times": {"this_property": ["r²SCAN DFPT Γ-point phonons, permittivity and Born charges with their ground state (10 atoms, 4×4×4 k-mesh, further k-points of its own for the field's response): 48 s on 4 vCPUs (Intel Xeon).", "r²SCAN single point with band energies, 3 runs (10 atoms, 4×4×4 k-mesh): from 8 s (bands at 1 k-point) to 24 s (bands at 50 k-points) on 4 vCPUs (Intel Xeon), summing to 44 s.", "Together these used 6.1 vCPU-minutes."]}}